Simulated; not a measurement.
{"title": "First ligand exchange, on hydroxylated α-Al₂O₃(0001), with 15.3 bridging OH per nm²: B(OiPr)₃ binds at O–H and loses OiPr as iPrOH", "sort": "first ligand exchange", "process": "Steps of this sort occur in a precursor's half-cycle of atomic layer deposition. These molecules and this surface are one of many combinations that were calculated for comparison, and need not be a working process.", "equation": "O–H* + B(OiPr)₃ → O–B(OiPr)₂* + iPrOH", "notation": "A star marks what is bound to the surface. OiPr is isopropoxo.", "surface": "hydroxylated α-Al₂O₃(0001), with 15.3 bridging OH per nm²", "molecules": ["B(OiPr)₃, triisopropoxyborane", "iPrOH, isopropanol"], "series": [{"series": "on several surfaces: B(OiPr)₃ binds at X–H and loses OiPr as iPrOH", "what_changes": "the surface", "here": "hydroxylated α-Al₂O₃(0001), with 15.3 bridging OH per nm²"}, {"series": "on hydroxylated α-Al₂O₃(0001), with 15.3 bridging OH per nm²: M(OiPr)₃ binds at O–H and loses OiPr as iPrOH", "what_changes": "the central atom M", "here": "B"}, {"series": "on hydroxylated α-Al₂O₃(0001), with 15.3 bridging OH per nm²: BL₃ binds at O–H and loses L as HL", "what_changes": "the ligand L", "here": "OiPr"}], "method": {"slab": "The slab was cut from the bulk crystal, with 4 Al–O₃–Al layers, of which the lowest is held. Each outer Al was replaced by three H. Its back is bare and relaxed. The cell has r²SCAN+rVV10's own lattice constants. For this record DFT relaxed all but the 35 held atoms of the slab's 154 (Al₄₉H₂₁O₈₄), in a periodic cell of 12.58 by 12.58 Å at 120° (1.37 nm²) that is 25 Å high. Any DFT that went into making the slab beforehand, as for its lattice constants, was done in our DFT code, another plane-wave PAW code.", "dft": "Plane-wave PAW DFT in VASP 6.6.1, with a cutoff of 500 eV, the Γ point alone, Gaussian smearing of 0.01 eV and a dipole correction. Each gas is one molecule in a box, at the same cutoff. The PAW datasets are VASP's Al, B_GW, C_GW_new, H_GW and O_GW_new, whose projectors are applied in real space on slabs. Structures were converged on r²SCAN+rVV10's own forces, to 0.03 eV/Å unless a doubt says otherwise, by our optimiser, in which a learned potential only chooses the next point. Each energy is then a single point from a fresh start, with its total moment held at a whole number. Where a closed shell on a slab had orbitals that polarise easily, or a narrow gap, a start with opposed moments was tried too, and a triplet if that won, if the gap was narrow or, in r²SCAN+rVV10, if one atom had filled and empty levels close together. A molecule with a small gap was tried at other total moments. Other methods began from r²SCAN+rVV10's moments, and on a slab kept an open shell's total. The lowest state is given, and that search can miss a lower one. The values in HSE06-D3(BJ), rev-vdW-DF2 and RPBE are such single points on r²SCAN+rVV10's structures, and not those methods' own minima or saddles. RPBE has no dispersion term, so can put a state that dispersion binds, as it does a large adsorbed molecule, far too high. Short launches in RPBE start each run, seed its spins, and print the charges of r²SCAN+rVV10's orbitals, which they then hold still. Their energies and forces, of which VASP can warn, aren't used.", "search": "Paths were searched with the potential PET-MAD (PET-MAD-S 1.6, learned from r²SCAN without spin), with D3(BJ) added. From 18 choices of reacting atoms it relaxed 216 poses with the bonds half made, tried to climb from 32 of them to saddles, and drove the bonds from 20 other starts, and found 26 paths, repeats included. The choices were of these sorts: at an OH bonded to two Al, with that group's own hydrogen; at an OH bonded to two Al, with the proton of a neighbour, an OH bonded to two Al. A second learned potential made 192 further searches for saddles and relaxed 200 poses of the adsorbed gas. The path that is given began as the second potential's proposal. 6 of the lowest paths were then tried in DFT. Each saddle has a negative curvature in DFT, and was followed down on both sides. A lower path, or another reaction altogether, may exist. Any barrier between the gas and the path's start wasn't searched for in DFT."}, "known_errors": ["This sort of step missed our check against measurements. Against 4 measured apparent activation energies, of silanes with silica's OH and of water with Al–CH₃, with zero-point terms added, r²SCAN+rVV10 was off by 0.27 eV on average (31% of their mean size), and too low in 2. On the same structures the error was 0.26 eV (30%) in HSE06-D3(BJ), 0.28 eV (33%) in rev-vdW-DF2, 0.48 eV (56%) in RPBE. Of 5 differences over 0.3 eV between those cases, r²SCAN+rVV10 had the right sign in 3, and was off by 0.45 eV (55%) on average. One reference was measured in supercritical CO₂, and one is our slope through two measured rates. No barrier of a metal precursor, or on a nitride, was checked. As a rough test of energies, one molecule's ligand exchanges in r²SCAN+rVV10 released this share of a whole cycle's measured heat, which includes the film's condensation: 72% for Al₂O₃. These checks, and any counts of repeated searches, are from calculations in our DFT code, another code. On our DFT code's structures for 81 cases, VASP's barriers and energies differed from that code's by a mean 0.016 eV in r²SCAN+rVV10 (1.4% of their mean size), by 0.009 eV or less in HSE06-D3(BJ) and RPBE (under 1%), and by 0.031 eV in rev-vdW-DF2 (3%). In the 38 quickest of 64 cases that were repeated whole, r²SCAN+rVV10's values differed by a median 0.013 eV (1%). But three of those searches ended with another path or site, and had values up to fourfold, or 1.5 eV, apart.", "In 97 random steps of this kind, searched with one potential, a second search with twice the tries found a path more than 0.1 eV lower, or one with no barrier, in 16, where barriers averaged 0.9 eV. Three slower ones hadn't ended, and neither search can find a mechanism that wasn't among its routes.", "In our DFT code, a finer k-mesh moved barriers and reaction energies by under 0.01 eV on average (under 1%), and by 0.17 eV at most.", "Energies are electronic ones, extrapolated to no smearing, with no zero-point, thermal or entropy terms and no spin–orbit coupling. They hold for this slab and coverage, and the slab's size wasn't varied for this case."], "doubts": ["Some of these results are doubtful; see the notes after them."], "reacting_bonds": {"site_and_mechanism": "at an OH bonded to two Al, with the proton of a neighbour, an OH bonded to two Al", "bonds_to_form": ["H151–O159", "B155–O114"], "bonds_to_break": ["O128–H151"], "pairs_that_the_search_drew_together": ["H135–O128"], "bonds_free_to_break_or_stay": ["B155–O159", "O114–H135"]}, "outcome": "Two saddles were found on the path.", "values": [{"quantity": "barrier", "definition": "The energy of saddle 1 less that of the adsorbed complex. It's the path's largest rise from a minimum to a later saddle. The path itself starts 1.11 eV above the latter, and no barrier between those two was calculated.", "eV": null}, {"quantity": "saddle's energy from the gas", "definition": "The energy of saddle 1 less that of the reactants apart. It's negative where the saddle lies below the gas's level.", "eV": null}, {"quantity": "reverse barrier", "definition": "The energy of saddle 1 less that of the path's end. It's the largest such rise on the way back from the path's end.", "eV": null}, {"quantity": "largest rise", "definition": "Each method's own largest rise from one state to a later one, between the reactants and the products, among the states that it calculated. In r²SCAN+rVV10 it's from the adsorbed complex to saddle 1.", "eV": null}, {"quantity": "adsorption energy", "definition": "The energy of the adsorbed complex less that of the reactants apart. It's negative where the gas binds, before it reacts. Only places near the reacting sites were searched.", "eV": {"r²SCAN+rVV10": -0.98, "HSE06-D3(BJ)": -1.01, "rev-vdW-DF2": -0.85, "RPBE": 0.7}, "agreement": "The slab's 3 methods with dispersion agree on the sign, and span 0.16 eV, or 16% of r²SCAN+rVV10's value. RPBE, without dispersion, has the opposite sign to r²SCAN+rVV10."}, {"quantity": "reaction energy", "definition": "The energy of the products apart less that of the reactants apart. It's negative where the step releases energy. The surface after was relaxed from this path's end, and may not be in its lowest form.", "eV": {"r²SCAN+rVV10": -0.15, "HSE06-D3(BJ)": -0.23, "rev-vdW-DF2": -0.09, "RPBE": 0.87}, "agreement": "The slab's 3 methods with dispersion agree on the sign, and span 0.14 eV, or 93% of r²SCAN+rVV10's value. RPBE, without dispersion, has the opposite sign to r²SCAN+rVV10."}, {"quantity": "reaction energy to the lowest product found", "definition": "The same equation's energy, to the lowest product of a separate search over sites and conformers, which a learned potential proposed and DFT relaxed. No path to that product was calculated. This case's series take this value. Its route or site, before it relaxed: at an OH bonded to two Al, with the proton of a neighbour, an OH bonded to two Al. In it O124 is bonded to H151, Al110 and Al103; O128 is bonded to B155, Al109 and Al100; H151 is bonded to O124; B155 is bonded to O128, O181 and O170.", "eV": {"r²SCAN+rVV10": -0.29, "HSE06-D3(BJ)": -0.37, "rev-vdW-DF2": -0.25, "RPBE": 0.72}, "agreement": "The slab's 3 methods with dispersion agree on the sign, and span 0.12 eV, or 41% of r²SCAN+rVV10's value. RPBE, without dispersion, has the opposite sign to r²SCAN+rVV10."}, {"quantity": "reaction energy before anything leaves", "definition": "The energy of the path's end less that of the reactants apart.", "eV": {"r²SCAN+rVV10": -0.87, "HSE06-D3(BJ)": -0.94, "rev-vdW-DF2": -0.78, "RPBE": 0.92}, "agreement": "The slab's 3 methods with dispersion agree on the sign, and span 0.16 eV, or 18% of r²SCAN+rVV10's value. RPBE, without dispersion, has the opposite sign to r²SCAN+rVV10."}, {"quantity": "desorption energy of what leaves", "definition": "The energy of the products apart less that of the path's end. It includes the surface's relaxation afterwards, and no barrier to it was searched for.", "eV": {"r²SCAN+rVV10": 0.73, "HSE06-D3(BJ)": 0.71, "rev-vdW-DF2": 0.69, "RPBE": -0.05}, "agreement": "The slab's 3 methods with dispersion agree on the sign, and span 0.04 eV, or 5% of r²SCAN+rVV10's value. RPBE, without dispersion, has the opposite sign to r²SCAN+rVV10."}], "notes": ["DFT's first path began with a bond already parted or formed, and the way there raised its top to +0.43 eV from the reactants apart in r²SCAN+rVV10. It then tried the proposed paths that start whole and whose saddles lay below that. That gave a path whose saddles and end reach -0.45 eV, and whose last energy, with any further reactions, is -0.20 eV. It was less sound or not clearly better, so this record gives the first. The first's last energy is -0.15 eV.", "No rate is given, since the barrier or the vibrations that were calculated don't support one.", "HSE06-D3(BJ)'s exact exchange is on VASP's coarser grid (PRECFOCK = Fast). "], "states": {"about": "All of these are r²SCAN+rVV10's, unless a key names another method. An atom's number is its place in the cell, and a bonded neighbour is any atom within about 1.3 times the sum of the covalent radii, which at a saddle can be a mere contact. Energies count from the surface before the step, with any arriving gas far away. An imaginary wavenumber is from DFT's curvature along a direction that the optimiser's model gave, so its size is roughly a lower limit. Stiff vibrations are the harmonic ones above 1300 cm⁻¹, of the atoms around the reacting bonds alone. A slab's gap and edges are those of the whole thin slab at its k-points, surface states and underside included, so they aren't the material's own. Where a molecule has no bound empty level, its LUMO is a state of its box. The dipole is the whole cell's, and is positive where its positive end is on top. Bader's charges are from VASP's smooth valence density, in basins that critic2 found, and in tests lay up to 0.23 e from those of our DFT code (about 6% of Si's, and 10% of H's). ", "in_order": [{"state": "the surface before the step", "is": "a minimum", "lengths_Å": {"O128–H151": 0.97, "H135–O128": 2.26, "O114–H135": 0.96}, "stiff_vibrations_per_cm": [3583, 3807], "bonded_neighbours_Å": {"O114": "H135 0.96, Al110 1.83, Al100 1.94", "O128": "H151 0.97, Al109 1.82, Al100 1.92", "H135": "O114 0.96", "H151": "O128 0.97"}, "bader_charges_e": {"O114": -1.45, "O128": -1.53, "H135": 0.61, "H151": 0.68}, "gap_eV": {"r²SCAN+rVV10": 4.97, "HSE06-D3(BJ)": 5.65}, "band_edges_from_the_vacuum_eV": {"r²SCAN+rVV10": {"highest_filled": -5.57, "lowest_empty": -0.6}, "HSE06-D3(BJ)": {"highest_filled": -6.32, "lowest_empty": -0.67}}, "dipole_e_Å": 0.85}, {"state": "the arriving gas", "is": "a molecule of BC₉H₂₁O₃", "lengths_Å": {"B155–O159": 1.37}, "stiff_vibrations_per_cm": [1309, 1343, 1378, 1394, 3018], "bonded_neighbours_Å": {"B155": "O159 1.37, O181 1.37, O170 1.37", "O159": "B155 1.37, C157 1.44"}, "bader_charges_e": {"B155": 2.36, "O159": -1.38}, "homo_lumo_gap_eV": {"r²SCAN+rVV10": 6.5, "HSE06-D3(BJ)": 7.02}}, {"state": "the adsorbed complex", "is": "a minimum off the path, the lowest that was found with the gas whole, which may lie at another site", "energy_eV": -0.98, "lengths_Å": {"B155–O159": 1.38, "O159–H135": 2.04, "H176–O131": 2.21}, "stiff_vibrations_per_cm": [1314, 1361, 1389, 3004, 3581, 3702], "bonded_neighbours_Å": {"O131": "H154 0.97, Al112 1.82, Al103 1.91", "H135": "O114 0.97", "B155": "O181 1.36, O170 1.37, O159 1.38", "O159": "B155 1.38, C157 1.45", "H176": "C169 1.09"}, "bader_charges_e": {"O131": -1.53, "H135": 0.65, "B155": 2.37, "O159": -1.38, "H176": 0.09, "sum over the atoms from the gas": 0.0}, "gap_eV": {"r²SCAN+rVV10": 4.86, "HSE06-D3(BJ)": 5.46}, "dipole_e_Å": 0.95}, {"state": "the path's start", "is": "a minimum", "energy_eV": 0.12, "lengths_Å": {"H151–O159": 2.41, "B155–O114": 1.56, "O128–H151": 0.97, "H135–O128": 1.63, "B155–O159": 1.48, "O114–H135": 1.0}, "other_bonds_since_the_reactants": "Al100–O114 parted"}, {"state": "saddle 1", "is": "a saddle", "lengths_Å": {"H151–O159": 2.09, "B155–O114": 1.52, "O128–H151": 0.97, "H135–O128": 1.14, "B155–O159": 1.5, "O114–H135": 1.32}, "angles_deg": {"O128–H151–O159": 127, "B155–O159–H151": 100, "O159–B155–O114": 104, "H135–O114–B155": 96}, "imaginary_wavenumber_per_cm": 709, "stiff_vibrations_per_cm": [1354, 1651, 1738, 2992, 3618], "bonded_neighbours_Å": {"O114": "B155 1.52, Al110 1.85, Al100 2.14", "O128": "H151 0.97, H135 1.14, Al109 1.90, Al100 2.17", "H135": "O128 1.14", "H151": "O128 0.97", "B155": "O170 1.46, O181 1.46, O159 1.50, O114 1.52", "O159": "C157 1.43, B155 1.50"}, "bader_charges_e": {"O114": -1.56, "O128": -1.41, "H135": 0.65, "H151": 0.65, "B155": 2.42, "O159": -1.36}, "gap_eV": {"r²SCAN+rVV10": 4.93, "HSE06-D3(BJ)": 5.65}, "dipole_e_Å": 0.69}, {"state": "intermediate 1", "is": "a minimum", "energy_eV": -0.57, "lengths_Å": {"H151–O159": 1.44, "B155–O114": 1.46, "O128–H151": 1.05, "H135–O128": 1.0, "B155–O159": 1.57, "O114–H135": 2.65}}, {"state": "saddle 2", "is": "a saddle", "energy_eV": -0.56, "lengths_Å": {"H151–O159": 1.2, "B155–O114": 1.44, "O128–H151": 1.21, "H135–O128": 0.99, "B155–O159": 1.64, "O114–H135": 2.69}, "angles_deg": {"O128–H151–O159": 169, "B155–O159–H151": 100, "O159–B155–O114": 103, "H135–O114–B155": 93}, "stiff_vibrations_per_cm": [1378, 1536, 1618, 3045, 3340], "bonded_neighbours_Å": {"O114": "B155 1.44, Al110 1.82, Al100 2.00", "O128": "H135 0.99, H151 1.21, Al109 1.86, Al100 2.02", "H135": "O128 0.99", "H151": "O159 1.20, O128 1.21", "B155": "O114 1.44, O181 1.45, O170 1.45, O159 1.64", "O159": "H151 1.20, C157 1.44, B155 1.64"}, "bader_charges_e": {"O114": -1.63, "O128": -1.48, "H135": 0.7, "H151": 0.66, "B155": 2.41, "O159": -1.29}, "gap_eV": {"r²SCAN+rVV10": 4.94, "HSE06-D3(BJ)": 5.56}, "dipole_e_Å": 0.94}, {"state": "the path's end", "is": "a minimum", "energy_eV": -0.87, "lengths_Å": {"H151–O159": 0.99, "B155–O114": 1.35, "O128–H151": 1.75, "H135–O128": 0.98, "B155–O159": 3.75, "O114–H135": 2.69}, "stiff_vibrations_per_cm": [1329, 1348, 1445, 2937, 3275, 3527], "bonded_neighbours_Å": {"O114": "B155 1.35, Al110 1.84, Al100 2.02", "O128": "H135 0.98, Al109 1.84, Al100 1.94", "H135": "O128 0.98", "H151": "O159 0.99", "B155": "O114 1.35, O181 1.38, O170 1.38", "O159": "H151 0.99, C157 1.42"}, "bader_charges_e": {"O114": -1.62, "O128": -1.51, "H135": 0.68, "H151": 0.66, "B155": 2.38, "O159": -1.23}, "gap_eV": {"r²SCAN+rVV10": 4.84, "HSE06-D3(BJ)": 5.43}, "dipole_e_Å": 1.07}, {"state": "the surface after the step", "is": "a minimum", "lengths_Å": {"B155–O114": 1.35, "H135–O128": 0.97, "O114–H135": 2.7}, "stiff_vibrations_per_cm": [1362, 3573], "bonded_neighbours_Å": {"O114": "B155 1.35, Al110 1.85, Al100 2.03", "O128": "H135 0.97, Al109 1.81, Al100 1.92", "H135": "O128 0.97", "B155": "O114 1.35, O170 1.39, O181 1.39"}, "bader_charges_e": {"O114": -1.62, "O128": -1.52, "H135": 0.67, "B155": 2.38}, "gap_eV": {"r²SCAN+rVV10": 4.86, "HSE06-D3(BJ)": 5.43}, "band_edges_from_the_vacuum_eV": {"r²SCAN+rVV10": {"highest_filled": -5.29, "lowest_empty": -0.44}, "HSE06-D3(BJ)": {"highest_filled": -6.06, "lowest_empty": -0.63}}, "dipole_e_Å": 1.05}, {"state": "the leaving gas", "is": "a molecule of C₃H₈O", "lengths_Å": {"H151–O159": 0.96}, "stiff_vibrations_per_cm": [1334, 1384, 2952, 3786], "bonded_neighbours_Å": {"H151": "O159 0.96", "O159": "H151 0.96, C157 1.43"}, "bader_charges_e": {"H151": 0.61, "O159": -1.18}, "homo_lumo_gap_eV": {"r²SCAN+rVV10": 6.25, "HSE06-D3(BJ)": 6.87}}]}, "structures": {"about": "Positions in Å of the reacting groups and the atoms that hold them, with the vacuum along +z. The slab is periodic in its plane, so two bonded atoms may be printed a cell apart. The minima and saddles are r²SCAN+rVV10's."}, "notes_on_the_results": {"doubts": ["The path's start lies 1.11 eV above the adsorbed complex. No path up to it was converged, so a higher saddle may lie there. Or a much easier way may start from that complex."]}, "run_times": ["search for the step's paths with the learned potential PET-MAD and D3(BJ) (188 atoms): 8,970 s on 16 vCPUs (AMD EPYC).", "first guesses at the step's saddles with the learned potential PET-MAD and D3(BJ) (188 atoms): 689 s on 16 vCPUs (Intel Xeon).", "searches for saddles and their ends with a learned potential, and not DFT, 3 runs (188 atoms): 35 to 417 s each on one shared H100.", "turning groups about their bonds, with no energies: 9 s on 4 vCPUs (AMD EPYC).", "relaxations with a learned potential, and not DFT, 2 runs (176 to 188 atoms): 34 to 58 s each on one shared H100.", "checks of the proposed structures with the learned potential PET-MAD and D3(BJ), 2 runs (188 atoms): 67 to 921 s each on 8 vCPUs (AMD EPYC, Intel Xeon).", "r²SCAN+rVV10 relaxation in VASP, with the learned potential PET-MAD choosing the steps, 12 runs (154 to 188 atoms): 427 to 1,549 s each on 32 vCPUs (AMD EPYC, Intel Xeon).", "r²SCAN+rVV10 single point in VASP, after a rough start in RPBE, 21 runs (154 to 188 atoms): 274 to 814 s each on 32 vCPUs (AMD EPYC, Intel Xeon).", "r²SCAN+rVV10 relaxation of a molecule in VASP, with the learned potential PET-MAD choosing the steps, 7 runs (12 to 34 atoms): 133 to 2,931 s each on 8 vCPUs (AMD EPYC, Intel Xeon).", "r²SCAN+rVV10 single point of a molecule in VASP, after a rough start in RPBE, 5 runs (12 to 34 atoms): 134 to 378 s each on 8 vCPUs (AMD EPYC, Intel Xeon).", "r²SCAN+rVV10 search for saddles and their ends in VASP, with the learned potential PET-MAD choosing the steps, 4 runs (188 atoms): 5,149 to 8,976 s each on 32 vCPUs (AMD EPYC).", "search for the lowest product with the learned potential PET-MAD and D3(BJ) (188 atoms): 815 s on 16 vCPUs (AMD EPYC).", "relaxations with the learned potential PET-MAD and D3(BJ) (176 atoms): 480 s on 16 vCPUs (AMD EPYC).", "rev-vdW-DF2 single point in VASP, after a rough start in RPBE, 10 runs (154 to 188 atoms): 254 to 385 s each on 16 vCPUs (AMD EPYC, Intel Xeon).", "RPBE single point in VASP, after a rough start in RPBE, 10 runs (154 to 188 atoms): 195 to 337 s each on 16 vCPUs (AMD EPYC, Intel Xeon).", "HSE06-D3(BJ) single point in VASP, after a rough start in RPBE, 10 runs (154 to 188 atoms): 565 to 1,224 s each on 32 vCPUs (AMD EPYC).", "rev-vdW-DF2 single point of a molecule in VASP, after a rough start in RPBE, 3 runs (12 to 34 atoms): 64 to 136 s each on 8 vCPUs (AMD EPYC).", "RPBE single point of a molecule in VASP, after a rough start in RPBE, 3 runs (12 to 34 atoms): 36 to 93 s each on 8 vCPUs (AMD EPYC).", "HSE06-D3(BJ) single point of a molecule in VASP, after a rough start in RPBE, 3 runs (12 to 34 atoms): 55 to 153 s each on 8 vCPUs (AMD EPYC).", "r²SCAN+rVV10 force constants by finite differences in VASP, 11 runs (154 to 188 atoms): 4,406 to 14,536 s each on 32 vCPUs (AMD EPYC, Intel Xeon).", "r²SCAN+rVV10 force constants by finite differences in VASP, 4 runs (12 to 34 atoms): 1,145 to 4,309 s each on 8 vCPUs (AMD EPYC)."]}